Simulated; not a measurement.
{"formula": "CuAlO2", "space_group": "P6_3/mmc", "property": "electric field gradients and quadrupole couplings", "method": {"name": "r²SCAN", "program": "dft", "known_error": "In our tests on 74 crystals, 83 quadrupole couplings of various elements lay typically 10% from the measured ones, and within 25% four times in five, though small ones can be far off."}, "notes": ["The gradients are for atoms at rest. Vzz is the tensor's principal value of largest size. A coupling is the size of eQVzz/h, for the isotope's tabulated quadrupole moment Q (Stone, IAEA, INDC(NDS)-0833, 2021).", "The remaining notes are on the crystal's structure and ground state.", "r²SCAN puts Cu's and Ag's filled d levels too high, so such a compound's gap is typically 0.8 to 1.5 eV too narrow, and can close."], "values": {"sites": {"Cu": {"Vzz_1e21_V_per_m2": -7.53, "asymmetry": 0.0, "Vzz_axis": "along c (towards a neighbouring O)", "isotope": "63Cu", "quadrupole_coupling_size_MHz": 40.0, "highest_NQR_line_MHz": 20.0}, "Al": {"Vzz_1e21_V_per_m2": 0.97, "asymmetry": 0.0, "isotope": "27Al", "quadrupole_coupling_size_MHz": 3.42, "highest_NQR_line_MHz": 1.03}, "O": {"Vzz_1e21_V_per_m2": 3.42, "asymmetry": 0.0, "isotope": "17O", "quadrupole_coupling_size_MHz": 2.12, "highest_NQR_line_MHz": 0.635}}}, "measured": ["Measured on CuAlO2 (R-3m): quadrupole coupling 56.24 MHz (for Cu, for ⁶³Cu, at 298 K, by nuclear quadrupole resonance)."], "structure": {"cell": {"a": 2.845, "c": 11.295}, "sites": [["Cu", "2c", "1/3", "2/3", 0.25], ["Al", "2a", 0, 0, 0], ["O", "4f", "1/3", "2/3", 0.0853]], "relaxed_in": "r²SCAN", "starting_structure": "a measured one from the Crystallography Open Database"}, "ground_state": {"method": "r²SCAN", "program": "dft", "energy_above_hull_meV_per_atom": 0, "magnetic_order": "none"}, "notes_on_the_results": {"notes": ["By Löwdin's projections, Cu's d orbitals hold 9.67 electrons, and dxy + dx²−y² − (dxz + dyz)/2 − dz² is +0.28, with z along the axis of Vzz. These counts move charge from anions to cations, so they compare only between sites with like neighbours, and to about 0.03 electron. A positive imbalance makes Vzz more positive, but uneven p orbitals, which aren't counted, often outweigh it."]}, "run_times": {"this_property": ["r²SCAN single point with electric field gradients (8 atoms, 676 k-points): 4 s on 4 vCPUs (AMD EPYC).", "r²SCAN single point (8 atoms, 676 k-points): 4 s on 4 vCPUs (AMD EPYC).", "Together these used 32 vCPU-seconds."]}}